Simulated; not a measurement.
{"formula": "K2Pd(SCN)4", "space_group": "P2_1/c", "property": "refractive index and optical absorption", "method": {"name": "r²SCAN by independent particles, moved to HSE06's gap, without excitons, local fields, phonons or spin–orbit coupling", "program": "dft", "known_error": "In our tests on 54 crystals with direct gaps over 1.2 eV, it missed the refractive index measured below the gap by 3% on average, while Abbe numbers were about a quarter too high, and absorption near the edge was often only half the measured."}, "notes": ["The onsets share the error of HSE06's gap. In our tests on nine compounds of Pd, Pt or Ir without moments, none an oxide, fluoride or chloride, HSE06 missed the measured gap by 0.3 eV on average, either way.", "The remaining notes are on the crystal's structure and ground state.", "The gap in r²SCAN is typically 20 to 30% too narrow, by our tests."], "structure": {"cell": {"a": 4.273, "b": 12.986, "c": 11.125, "beta": 98.12}, "sites": [["K", "4e", 0.2802, 0.1426, 0.47], ["Pd", "2a", 0, 0, 0], ["C", "4e", 0.0332, 0.5746, 0.7763], ["C", "4e", 0.2297, 0.655, 0.2951], ["N", "4e", 0.1913, 0.5648, 0.8706], ["N", "4e", 0.2947, 0.6544, 0.1966], ["S", "4e", 0.1383, 0.6627, 0.4346], ["S", "4e", 0.2154, 0.0933, 0.8496]], "relaxed_in": "r²SCAN", "starting_structure": "a measured one from the Crystallography Open Database"}, "values": {"refractive_index_at_long_wavelengths": 1.94, "electronic_permittivity": 3.75, "refractive_index_at_589_nm": 2.03, "refractive_index_at_589_nm_by_polarisation": {"nearly perpendicular to the bc plane": 1.78, "along b": 1.89, "at 3° from c": 2.37}, "birefringence_at_long_wavelengths": 0.494, "birefringence_at_589_nm": 0.592, "abbe_number": 12, "onset_of_direct_absorption_at_1_per_μm_eV": 2.96, "onset_above_band_gap_eV": 0.09, "onset_of_direct_absorption_at_10_per_μm_eV": 3.62, "direct_absorption_at_589_nm_per_μm": 0, "efficiency_of_an_ideal_solar_cell_0.5_μm_thick_by_direct_absorption_percent": 4.4}, "ground_state": {"method": "r²SCAN", "program": "dft", "energy_above_hull_meV_per_atom": 201, "magnetic_order": "none"}, "notes_on_the_results": {"notes": ["Every transition is moved up by 1.00 eV, which makes the least direct gap 2.91 eV, as in HSE06. The band gap in HSE06 is 2.87 eV, and without phonons nothing is absorbed between the two.", "The transition across r²SCAN's least direct gap, at Γ, is forbidden or nearly so: its Kane energy 2|p|²/m is under 0.01 eV. The first transition at that point whose mean Kane energy is 1 eV or more lies 1.24 eV higher.", "Some polarisation reaches 1 per μm at 2.95 eV, and at 3.17 eV all of them do, a spread of 0.21 eV. The first polarisation lies along b and the last at 34° from a, 90° apart. In between, the strongest absorption falls back to 2.0 per μm, at 3.10 eV.", "Up to 10 eV, the mean ε₂, smoothed by 0.1 eV, has peaks of 6.9 at 4.2 eV and 5.9 at 7.0 eV.", "Sunlight (AM1.5G) offers 2.6 mA/cm² above the band gap of 2.87 eV, of which a film 500 nm thick on a mirror, with no reflection at its front, absorbs 1.8. With only the radiative loss of a perfect absorber with that gap, a film's efficiency would be 4.4%."]}, "run_times": {"this_property": ["HSE06 single point with band energies (30 atoms, 20 k-points, bands at 9 k-points): 32 s on 32 vCPUs (AMD EPYC).", "r²SCAN single point with independent-particle optics (30 atoms, 40 k-points, 20-point k-mesh for the optics, 223 bands, k·p interpolation between the k-points): 35 s on 16 vCPUs (AMD EPYC).", "r²SCAN single point with independent-particle optics (30 atoms, 40 k-points, 1 k-point for the optics, 58 empty bands): 17 s on 16 vCPUs (AMD EPYC).", "Together these used 31 vCPU-minutes."]}}